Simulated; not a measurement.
{"formula": "Ca3Pu2TiN6", "space_group": "Cm", "property": "relaxed structure and formation energy", "method": {"name": "r²SCAN", "program": "dft", "known_error": "On compounds of Pa to Cm in our tests, with or without rVV10, it missed over 50 measured formation enthalpies by 0.07 to 0.08 eV per atom and 147 volumes by 2.2% on average."}, "notes": ["A learned potential took the relaxation's first steps, and DFT finished it. No distortion of lower symmetry was looked for, except any that an order of spins or orbitals brings, so the crystal may be unstable against one.", "In our tests the cohesive energies of 22 transition metals missed by 0.4 eV per atom on average, and a compound carries its elements' errors in proportion.", "In our tests the cohesive energies of Th to Cm missed by up to 1 eV per atom.", "The density takes Pu's mass number as 244.", "A label such as Ca1 counts that element's sites, in the structure's order.", "A partly filled 5f shell has several states in r²SCAN, and a calculation can end in one that is up to 0.1 eV per atom above the lowest, with another gap and another ranking of the magnetic orders. An order of the 5f electrons can distort a crystal far more here than it really does: in our tests it strained a cubic one by 3.5%.", "The moments on plutonium are the spins alone, without the orbital moment, which opposes the spin and is usually as large or larger. The real moments on plutonium, and their order, may be quite different, or they may vanish.", "Plutonium has no stable isotope, so this crystal is radioactive.", "r²SCAN can choose the wrong magnetic order, or give one to a crystal that really has none."], "structure": {"cell": {"a": 5.883, "b": 10.169, "c": 5.934, "beta": 109.21}, "sites": [["Ca", "2a", 0, 0, 0], ["Ca", "4b", 0.0054, 0.339, 0.9978], ["Pu", "4b", 0.0007, 0.1676, 0.5019], ["Ti", "2a", 0.4747, 0, 0.4889], ["N", "2a", 0.2713, 0, 0.7082], ["N", "2a", 0.7629, 0, 0.2818], ["N", "4b", 0.2412, 0.3337, 0.7219], ["N", "4b", 0.2817, 0.1504, 0.2891]], "relaxed_in": "r²SCAN", "before_relaxation": {"source": "a calculated one from the Alexandria database", "space_group": "C2/m", "cell": {"a": 5.849, "b": 10.135, "c": 5.925, "beta": 109.14}, "sites": [["Ca", "2a", 0, 0, 0], ["Ca", "4g", 0, 0.3377, 0], ["Pu", "4h", 0, 0.167, 0.5], ["Ti", "2d", 0, 0.5, 0.5], ["N", "4i", 0.25, 0, 0.7105], ["N", "8j", 0.2302, 0.34, 0.7112]]}}, "values": {"formation_energy_eV_per_atom": -1.476, "cohesive_energy_eV_per_atom": 5.32, "band_gap_eV": 0.32, "gap_is_direct": false, "least_direct_gap_eV": 0.5, "density_g_per_cm3": 7.33, "volume_Å3_per_atom": 13.97, "magnetic_order": "ferromagnetic", "kind_of_order_is_decided_in_this_method": true, "net_moment_μB_per_formula_unit": 8.0, "dimensions_of_bonding": 3, "is_polar": true, "nearest_neighbours_Å": {"Ti–N": 2.04, "Pu–N": 2.31, "Ca–N": 2.44}, "neighbours": {"Ca1 and Ca2": "6 N at 2.44 to 2.73 Å [CaN₆ octahedron, uneven bonds, angles 76 to 99°]", "Pu": "6 N at 2.31 to 2.39 Å, 3 Ti (1 at 3.29, 1 at 3.38 and 1 at 3.51 Å), 3 Pu (2 at 3.39 and 1 at 3.41 Å) and 6 Ca at 3.41 to 3.47 Å [PuN₆ octahedron, angles 76 to 99°]", "Ti": "6 N (3 at 2.04, 1 at 2.40 and 2 at 2.41 Å), 6 Pu (2 at 3.29, 2 at 3.38 and 2 at 3.51 Å) and 5 Ca (1 at 3.30, 2 at 3.39 and 2 at 3.40 Å) [TiN₆ octahedron, uneven bonds, angles 82 to 97°]", "N1 and N4": "1 Ti at 2.04 Å, 2 Pu at 2.37 to 2.39 Å and 3 Ca at 2.44 to 2.73 Å", "N2 and N3": "2 Pu at 2.31 to 2.32 Å, 1 Ti at 2.40 to 2.41 Å and 3 Ca at 2.47 to 2.55 Å"}, "shortest_distances_of_other_pairs_Å": {"Ca–Ca": 3.27}}, "notes_on_the_results": {"notes": ["The crystal's relaxation began in space group C2/m with 12 atoms in the primitive cell, and didn't keep that symmetry.", "Through its 6 N, each Ca shares edges with 6 Ca, 4 Pu and 2 Ti, and corners with 4 Pu and 2 Ti. Through its 6 N, Pu shares edges with 6 Ca, 3 Pu and 3 Ti, and corners with 6 Ca. Through its 6 N, Ti shares edges with 6 Ca and 6 Pu, and corners with 6 Ca.", "The formation energy is relative to fcc Ca, distorted δ-Pu (not its usual form, antiferromagnetic in r²SCAN, unlike the real metal), ω-Ti (lower in r²SCAN than its usual form) and N₂ molecules.", "No energy above the hull was calculated in this method.", "The band gap is indirect, from Γ to the zone-boundary point k = (0, 1, 0). Both edges of the gap belong to the majority spin. The least direct gap within one spin lies at Γ. r²SCAN puts the filled 5f levels of plutonium too high and the empty ones too low, so the real gap may be much wider than r²SCAN's. Spin–orbit coupling, which is left out, splits the 5f bands of plutonium, and may change the band gap markedly. Here k is in the reciprocal axes of the conventional cell.", "The f electrons can settle in several states here, and a plain start needn't reach the lowest. So after a first relaxation and search of the magnetic orders, the DFT code searched for it, on coarse settings and with no symmetry imposed. The r²SCAN structure and order were then found again, starting from that search's orbitals. A lower state may still exist, as in a larger cell. Each search of the orbitals was also tried with a negligible U, of 10⁻⁶ eV, which can change where it ends. The crystal isn't compared with competing phases, since their orbitals weren't searched in that way. The ground state wasn't run with spin–orbit coupling, since such a run can't be started from chosen orbitals here."]}, "run_times": {"relaxation_and_ground_state": ["The learned potential PET-OMat, first guess at the structure, which DFT may not use (12 atoms): 7 s on 4 vCPUs (AMD EPYC).", "r²SCAN single point, 21 runs (spin-polarised): from 70 s (12 atoms, 63 k-points) to 13 min (24 atoms, 75 k-points, light settings) on 4 vCPUs (Intel Xeon), summing to 1.7 h.", "r²SCAN single point, 19 runs (spin-polarised): from 32 s (12 atoms, 256 k-points, light settings) to 6.8 min (24 atoms, 126 k-points) on 16 vCPUs, summing to 37 min.", "r²SCAN relaxation, 4 runs (spin-polarised): from 3.4 min (12 atoms, 294 k-points, 10 steps) to 28 min (24 atoms, 60 k-points, 9 steps) on 16 vCPUs, summing to 42 min.", "r²SCAN relaxation (12 atoms, 5×5×5 k-mesh, spin-polarised, 15 steps): 19 min on 4 vCPUs (Intel Xeon).", "r²SCAN search for the lowest filling of the orbitals, 6 runs (spin-polarised, light settings): from 31 s (12 atoms, 20 k-points) to 4.9 min (12 atoms, 3×3×3 k-mesh) on 4 vCPUs (Intel Xeon), summing to 13 min.", "r²SCAN single point with band energies, 2 runs (12 atoms, 294 k-points, spin-polarised): 3.9 min (bands at 20 k-points) and 4.8 min (bands at 243 k-points) on 4 vCPUs (Intel Xeon).", "Together these used 31 vCPU-hours."]}}